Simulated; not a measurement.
{"title": "Solution and diffusion of H in amorphous Mo₂C", "host": "amorphous Mo₂C", "guest": "H", "method": "Plane-wave PAW DFT in VASP 6.6.1, as means over periodic cells of 100 to 120 atoms that learned potentials quenched. The learned potential PET-MAD-S 1.6 mapped the guest's sites and hops. r²SCAN chose among them, and relaxed the lowest site and the highest saddle. PBEsol and RPBE are single points on those structures, scaled to their own volumes of the host, and may themselves prefer others. The searches, relaxations and vibrations used 400 eV, the k-point (¼, ¼, ¼), Gaussian smearing of 0.15 eV and, for most elements, cheaper PAW files. The final single points used 500 eV, a shifted 2×2×2 mesh and smearing of 0.1 eV, extrapolated to none, with the files H_GW, C_GW_new, Mo_sv. Atoms were moved without spin. r²SCAN's final run was repeated from starting moments for the glass alone, and for another structure if that or a rough test of its own gained over 0.01 eV. The lower counts, and the other methods have no spin. r²SCAN favours moments, so a few μB in a cell needn't mean that the real glass is magnetic. The potential's own forces on the glass alone were subtracted from it, and we added weak springs against the glass's rearrangements, which it puts too low. Sites and tops were ranked by DFT's single points, less the potential's estimate of their further relaxation, and it also chose the steps of DFT's relaxations. The highest saddle was converged on DFT's forces, has a negative curvature along its mode, and was relaxed to both sides. The energies of the other sites and tops are r²SCAN's single points at structures that the potential relaxed, and so are too high, and can lie over the converged saddle. The chain's neighbours and jumps are all the potential's, and its sample of places is spread evenly over the potential's ranking.", "lab_check": "This sort of case hasn't been checked against measurements. For H in metallic glasses, the same calculation mostly gave barriers that were too high, by 30 to 80%, and too low a D.", "known_errors": "Six cells with H, O or F were repeated in r²SCAN in four ways: on a 3×3×3 mesh, at 600 eV with more exact PAW files, relaxed on the final settings, and in a second program (our DFT code). The activation energy of diffusion moved by at most 0.08 eV or 6%, and the solution energy by at most 0.03 eV or 14% for H, and 0.11 eV or 3% for O and F. The search can err by more. A harder map, from another seed, changed neither energy in three cells with H. In six with O or F it left the solution energy alone, and changed the activation energy by −7 to +3%, or once by −13% through a fall of the glass's own. In three with Cl it moved the solution energy by −0.9 to +0.2 eV (up to 70%), and the activation energy by −8 to +39%. Relaxing four more sites in DFT gave a lower total energy in 2 of 12 cells with O or F, by 8 and 24% of the activation energy, perhaps through falls of the glass's own. No other guest had these tests. They came before a further search, with the guest in each host atom's place, which a cell names if it had it. Between the cells of one glass, the activation energy of diffusion has a standard deviation of about 15%. The solution energy's is 0.06 eV for H in alloys and 0.2 eV in nitrides and carbides (of a typical 0.4 eV), 0.2 to 0.3 eV for N, O and F (about 10%), 0.3 to 0.4 eV for B, C and Cl (35 to 50%), and 0.2, 0.45 and 0.7 eV for He, S and Ar (about 20%). Br's is 0.7 eV, as large as its typical value. A smaller difference between two hosts may be chance.", "the_host": {"cells": "3 periodic cells with no surface, chosen from four or five for a low energy and no strong Bragg peak, though so small a cell can be partly ordered or demixed. Learned potentials quenched them from the melt (NEP89, under 1 GPa, at about 40 and 200 K/ps). The learned PET-MAD-S 1.6 annealed each briefly and kept whichever of 470 or more local disturbances, swaps of unlike atoms among them, lowered it, and r²SCAN relaxed it to about zero stress, in our DFT code, which also gave its density and modulus. Such a glass can still settle further, and a deposited film can be more porous, less pure or crystalline.", "atoms_in_a_cell": {"C": 36, "Mo": 72}, "density_g_cm3": 9.02, "rough_bulk_modulus_GPa": 280.0}, "definitions": "The guest is one added, neutral atom in a cell of fixed size. No atom is taken out, so a slow reaction with the film could end lower. Its solution energy is that of the lowest site found, over the glass and one atom's share of H₂ gas, in the same method. The activation energy of permeation is that of the highest saddle on the lowest chain of hops found that repeats without end, in whichever direction is easiest, from the same zero, and can be negative. That of diffusion is the difference of the two. Both are for a dilute guest that has found the lowest site, with no pores, surfaces or other guests, and none of the three includes vibrations. A chain restores the glass once in each period, so any easier way that leaves it changed, as by trading places with its atoms, is missed. Sites at which the potential shows that the glass has had a fall of its own aren't used. Where DFT still finds that the glass's moves at the site or the saddle lower it without the guest, that energy counts from the lower glass. The guest's own damage can hide such a fall, and none is taken out of the total energies of the chain and the other places. Vibrations are the guest's own, harmonic, with the host held, and at the saddle the two highest count. All three can be real there, since the unstable mode also moves the host. A zero-point term is to be added to its energy. D can be off by several orders of magnitude, and by most when cold. It's the chain's mean squared jump times the quantum harmonic rate from the lowest site over the highest saddle, with no tunnelling, no other sites filled and no other saddles. Its mean over the cells is geometric. A partial volume comes from the rise in pressure and the host's rough bulk modulus, and so does the estimated change at a relaxed volume, which isn't included in any value. Neighbours are at most 15% farther than the nearest atom, or 28% once each distance is divided by the sum of the two covalent radii. atoms_near gives the x, y and z from the guest, in Å, of the atoms within 3.4 Å. Charges are Bader's.", "means_over_the_cells": {"solution_energy_eV": {"r²SCAN": -0.15, "PBEsol": -0.3, "RPBE": 0.02}, "activation_energy_of_permeation_eV": {"r²SCAN": 0.64, "PBEsol": 0.45, "RPBE": 0.74}, "activation_energy_of_diffusion_eV": {"r²SCAN": 0.79, "PBEsol": 0.75, "RPBE": 0.72}, "zero-point_terms_eV": {"r²SCAN": {"solution_energy": 0.05, "activation_energy_of_permeation": 0.08, "activation_energy_of_diffusion": 0.03}}, "log10_of_D_in_m²_per_s": {"25 °C": {"r²SCAN": -20.6, "PBEsol": -20.0, "RPBE": -19.4, "spread": 1.2}, "100 °C": {"r²SCAN": -17.7, "PBEsol": -17.3, "RPBE": -16.8, "spread": 1.0}, "400 °C": {"r²SCAN": -12.7, "PBEsol": -12.5, "RPBE": -12.2, "spread": 0.5}}, "log10_of_the_ideal_gas's_pressure_in_bar_that_half_fills_the_lowest_site": {"25 °C": {"r²SCAN": 2.1, "PBEsol": -3.3, "RPBE": 7.9, "spread": 11.1}, "100 °C": {"r²SCAN": 3.0, "PBEsol": -1.3, "RPBE": 7.6, "spread": 8.9}, "400 °C": {"r²SCAN": 4.7, "PBEsol": 2.4, "RPBE": 7.3, "spread": 4.9}}}, "methods_agree_on_the_sign_of": {"solution_energy": false, "activation_energy_of_permeation": true}, "methods'_spread_as_a_%_of_the_activation_energy_of_diffusion": 9, "by_cell": {"cell 1": {"search": "On the potential, 409 starts, 100 shakes of the lower sites and 299 rough paths gave sites at 137 places over 1 Å apart, and 53 saddles. No saddles were found to join 3 of the paths that were refined, which count by their highest points. Of its 171 minima, 4 weren't used, as the glass there had made a move that, on the potential, also lowers it without the guest.", "solution_energy_eV": {"r²SCAN": -0.14, "PBEsol": -0.3, "RPBE": 0.03}, "activation_energy_of_permeation_eV": {"r²SCAN": 0.71, "PBEsol": 0.54, "RPBE": 0.82}, "activation_energy_of_diffusion_eV": {"r²SCAN": 0.85, "PBEsol": 0.84, "RPBE": 0.79}, "r²SCAN": {"lowest_site": {"neighbours_Å": "Mo 1.88, Mo 2.01, Mo 2.11, Mo 2.12", "charge_e": -0.44, "cell's_moment_μB": {"with_the_guest": 0.0, "glass_alone": 0.0}, "wavenumbers_per_cm": "662, 927, 1304", "partial_volume_Å³": 1.7, "estimated_change_at_a_relaxed_volume_eV": -0.01, "host's_largest_move_Å": "Mo 0.05", "without_the_guest": "the glass relaxes back", "atoms_near": "Mo -1.68 0.78 -0.33; Mo -0.69 -1.70 -0.80; Mo -0.13 0.85 1.92; Mo 1.86 0.99 -0.20; C -2.10 -0.12 1.63; C 2.58 -1.16 0.12; C 1.59 0.71 -2.35; Mo 1.95 -1.20 -1.86; Mo -0.09 2.99 0.05; Mo 2.15 -0.44 2.05; Mo -0.66 -1.67 2.48; Mo 1.20 -2.79 0.59; Mo -0.42 0.05 -3.25; C -2.27 0.62 -2.34"}, "highest_saddle": {"neighbours_Å": "Mo 1.75, Mo 1.80, Mo 1.81", "charge_e": -0.43, "cell's_moment_μB": {"with_the_guest": 0.0, "glass_alone": 0.0}, "wavenumbers_per_cm": "655i, 1707, 1882", "partial_volume_Å³": 2.6, "estimated_change_at_a_relaxed_volume_eV": -0.01, "host's_largest_move_Å": "Mo 0.11", "without_the_guest": "the glass relaxes back", "atoms_near": "Mo -1.75 -0.07 0.07; Mo 0.42 0.99 1.44; Mo 1.00 -1.20 -0.92; C 2.08 0.24 0.50; C -1.23 -1.10 -1.67; Mo -0.21 -2.20 1.26; C 0.09 2.74 0.42; Mo 1.99 1.67 -1.08; Mo -0.23 0.32 -2.98; Mo -0.27 2.82 -1.59"}, "total_energies_over_the_lowest_site's_on_the_searches'_settings_eV": {"an_even_sample_of_the_places": [["3 Mo", 0.13], ["4 Mo", 0.22], ["4 Mo", 0.5], ["4 Mo", 0.57], ["4 Mo", 0.67], ["4 Mo", 0.72], ["3 Mo", 0.88], ["4 Mo", 1.09], ["1 C, 4 Mo", 1.17], ["1 C, 3 Mo", 1.69]], "one_period_of_the_chain": [{"from": "4 Mo", "site_eV": 0.28, "jump_Å": 2.5, "through": "3 Mo", "converged_saddle_eV": 0.88}, {"from": "4 Mo", "site_eV": 0.56, "jump_Å": 1.4, "through": "3 Mo", "top_eV": 0.72}, {"from": "4 Mo", "site_eV": 0.3, "jump_Å": 1.4, "through": "3 Mo", "top_eV": 0.54}, {"from": "3 Mo", "site_eV": 0.47, "jump_Å": 1.2, "through": "5 Mo", "top_eV": 0.49}, {"from": "3 Mo", "site_eV": 0.42, "jump_Å": 0.7, "saddle": "none on the potential"}, {"from": "3 Mo", "site_eV": 0.47, "jump_Å": 1.7, "through": "2 Mo", "top_eV": 0.72}, {"from": "3 Mo", "site_eV": 0.56, "jump_Å": 0.9, "through": "4 Mo", "top_eV": 0.58}, {"from": "4 Mo", "site_eV": 0.53, "jump_Å": 1.8, "through": "3 Mo", "top_eV": 0.56}, {"from": "6 Mo", "site_eV": 0.02, "jump_Å": 1.8, "saddle": "none on the potential"}, {"from": "4 Mo", "site_eV": 0.66, "jump_Å": 1.8, "through": "3 Mo", "top_eV": 0.86}, {"from": "5 Mo", "site_eV": 0.35, "jump_Å": 1.6, "through": "3 Mo", "top_eV": 0.62}, {"from": "4 Mo", "site_eV": 0.36, "jump_Å": 1.7, "through": "4 Mo", "top_eV": 0.87}, {"from": "4 Mo", "site_eV": 0.48, "jump_Å": 1.5, "through": "3 Mo", "top_eV": 0.66}, {"from": "3 Mo", "site_eV": 0.24, "jump_Å": 1.6, "through": "2 Mo", "top_eV": 0.36}, {"from": "3 Mo", "site_eV": 0.22, "jump_Å": 0.9, "through": "4 Mo", "top_eV": 0.25}, {"from": "4 Mo", "site_eV": 0.22, "jump_Å": 1.5, "through": "3 Mo", "top_eV": 0.47}]}}}, "cell 2": {"search": "On the potential, 402 starts, 100 shakes of the lower sites and 284 rough paths gave sites at 131 places over 1 Å apart, and 32 saddles. No saddles were found to join 1 of the paths that were refined, which count by their highest points.", "solution_energy_eV": {"r²SCAN": -0.17, "PBEsol": -0.39, "RPBE": -0.03}, "activation_energy_of_permeation_eV": {"r²SCAN": 0.65, "PBEsol": 0.47, "RPBE": 0.75}, "activation_energy_of_diffusion_eV": {"r²SCAN": 0.82, "PBEsol": 0.85, "RPBE": 0.78}, "r²SCAN": {"lowest_site": {"neighbours_Å": "Mo 1.97, Mo 2.01, Mo 2.07, Mo 2.07, Mo 2.08, Mo 2.14", "charge_e": -0.51, "cell's_moment_μB": {"with_the_guest": 0.0, "glass_alone": 0.0}, "wavenumbers_per_cm": "742, 905, 1240", "partial_volume_Å³": 1.7, "estimated_change_at_a_relaxed_volume_eV": -0.01, "host's_largest_move_Å": "Mo 0.09", "without_the_guest": "the glass relaxes back", "atoms_near": "Mo 0.54 0.52 1.82; Mo -0.42 -0.35 -1.94; Mo 0.89 1.81 -0.50; Mo 1.62 -1.26 -0.29; Mo -1.68 1.22 0.11; Mo -1.26 -1.47 0.92; C 0.54 -2.74 0.84; C -1.80 -2.13 -1.11; C 0.69 1.35 -2.62; C -2.28 1.03 -2.04"}, "highest_saddle": {"neighbours_Å": "Mo 1.74, Mo 1.77, Mo 1.77", "charge_e": -0.48, "cell's_moment_μB": {"with_the_guest": 0.0, "glass_alone": 0.0}, "wavenumbers_per_cm": "715i, 1752, 2014", "partial_volume_Å³": 2.9, "estimated_change_at_a_relaxed_volume_eV": -0.01, "host's_largest_move_Å": "Mo 0.15", "without_the_guest": "the glass relaxes back", "atoms_near": "Mo 0.16 -0.27 1.71; Mo -0.32 -1.30 -1.15; Mo 0.03 1.72 -0.39; C 0.24 0.49 -2.20; Mo 2.57 0.31 0.19; C 0.38 1.93 1.91; C 2.27 -1.29 -1.05; Mo -2.86 -0.20 0.40; C -2.16 -2.06 -0.39; Mo 1.48 -2.64 0.40; Mo -1.78 1.83 1.85; Mo -1.76 1.19 -2.50; Mo -1.61 -2.44 1.68"}, "total_energies_over_the_lowest_site's_on_the_searches'_settings_eV": {"an_even_sample_of_the_places": [["4 Mo", 0.18], ["4 Mo", 0.3], ["4 Mo", 0.44], ["4 Mo", 0.62], ["4 Mo", 0.7], ["3 Mo", 0.73], ["1 C, 4 Mo", 1.0], ["4 Mo", 1.08], ["1 C, 4 Mo", 1.41], ["1 C, 3 Mo", 1.99]], "one_period_of_the_chain": [{"from": "4 Mo", "site_eV": 0.36, "jump_Å": 1.8, "through": "3 Mo", "converged_saddle_eV": 0.87}, {"from": "4 Mo", "site_eV": 0.5, "jump_Å": 2.1, "through": "2 Mo", "top_eV": 0.89}, {"from": "4 Mo", "site_eV": 0.32, "jump_Å": 2.3, "through": "5 Mo", "top_eV": 0.52}, {"from": "4 Mo", "site_eV": 0.16, "jump_Å": 0.9, "through": "5 Mo", "top_eV": 0.31}, {"from": "4 Mo", "site_eV": 0.28, "jump_Å": 1.3, "through": "3 Mo", "top_eV": 0.62}, {"from": "4 Mo", "site_eV": 0.43, "jump_Å": 1.4, "through": "3 Mo", "top_eV": 0.88}, {"from": "4 Mo", "site_eV": 0.62, "jump_Å": 1.6, "through": "4 Mo", "rough_path's_top_eV": 0.71}, {"from": "4 Mo", "site_eV": 0.48, "jump_Å": 0.9, "through": "5 Mo", "top_eV": 0.53}, {"from": "4 Mo", "site_eV": 0.47, "jump_Å": 1.0, "through": "4 Mo", "top_eV": 0.58}, {"from": "4 Mo", "site_eV": 0.46, "jump_Å": 1.7, "through": "3 Mo", "top_eV": 0.66}, {"from": "5 Mo", "site_eV": 0.12, "jump_Å": 1.3, "through": "4 Mo", "top_eV": 0.3}, {"from": "4 Mo", "site_eV": 0.17, "jump_Å": 1.4, "through": "5 Mo", "top_eV": 0.29}, {"from": "6 Mo", "site_eV": 0.12, "jump_Å": 2.1, "through": "3 Mo", "top_eV": 0.48}, {"from": "5 Mo", "site_eV": 0.15, "jump_Å": 1.8, "through": "3 Mo", "top_eV": 0.58}, {"from": "4 Mo", "site_eV": 0.35, "jump_Å": 0.6, "through": "5 Mo", "top_eV": 0.36}]}}}, "cell 3": {"search": "On the potential, 418 starts, 100 shakes of the lower sites and 196 rough paths gave sites at 127 places over 1 Å apart, and 24 saddles. No saddles were found to join 1 of the paths that were refined, which count by their highest points.", "solution_energy_eV": {"r²SCAN": -0.12, "PBEsol": -0.23, "RPBE": 0.07}, "activation_energy_of_permeation_eV": {"r²SCAN": 0.56, "PBEsol": 0.34, "RPBE": 0.64}, "activation_energy_of_diffusion_eV": {"r²SCAN": 0.68, "PBEsol": 0.56, "RPBE": 0.57}, "r²SCAN": {"lowest_site": {"neighbours_Å": "Mo 1.81, Mo 1.88, Mo 2.00", "charge_e": -0.39, "cell's_moment_μB": {"with_the_guest": 0.0, "glass_alone": 0.0}, "wavenumbers_per_cm": "627, 1174, 1565", "partial_volume_Å³": 2.8, "estimated_change_at_a_relaxed_volume_eV": -0.01, "host's_largest_move_Å": "Mo 0.21", "without_the_guest": "the glass relaxes back", "atoms_near": "Mo -1.75 0.40 -0.24; Mo 1.43 0.85 -0.87; Mo -0.31 -1.27 1.52; C 1.77 -1.16 -0.94; C 0.75 2.18 0.74; C -1.91 -1.69 0.09; C -1.91 0.11 1.95; C 1.71 -0.80 2.25; Mo -0.50 0.76 -2.80; Mo -0.71 1.79 2.33; Mo -1.22 -2.09 -1.88; Mo 2.18 1.30 1.97; C -1.85 2.02 -1.69; Mo -0.65 3.17 -0.45; Mo 3.10 -1.09 0.74"}, "highest_saddle": {"neighbours_Å": "Mo 1.78, Mo 1.87, Mo 1.89", "charge_e": -0.43, "cell's_moment_μB": {"with_the_guest": 0.0, "glass_alone": 0.0}, "wavenumbers_per_cm": "778i, 1349, 1689", "partial_volume_Å³": 2.6, "estimated_change_at_a_relaxed_volume_eV": -0.01, "host's_largest_move_Å": "C 0.14", "without_the_guest": "the glass relaxes back", "atoms_near": "Mo 1.36 -1.16 0.00; Mo -1.23 -1.15 0.80; Mo 0.39 1.66 -0.81; C -1.59 1.25 0.52; Mo -0.05 0.78 2.23; Mo -1.17 -1.06 -2.11; Mo 2.58 0.85 0.94; Mo 1.46 -0.40 -2.55; C 0.15 -2.96 0.66; C 3.02 0.03 -1.05; Mo -3.14 0.20 -0.61"}, "total_energies_over_the_lowest_site's_on_the_searches'_settings_eV": {"an_even_sample_of_the_places": [["3 Mo", 0.13], ["6 Mo", 0.36], ["4 Mo", 0.36], ["4 Mo", 0.57], ["4 Mo", 0.49], ["4 Mo", 0.8], ["3 Mo", 0.85], ["4 Mo", 1.01], ["1 C, 2 Mo", 1.15], ["1 C, 4 Mo", 1.84]], "one_period_of_the_chain": [{"from": "4 Mo", "site_eV": 0.29, "jump_Å": 2.0, "through": "3 Mo", "converged_saddle_eV": 0.73}, {"from": "4 Mo", "site_eV": 0.18, "jump_Å": 1.8, "through": "3 Mo", "top_eV": 0.51}, {"from": "5 Mo", "site_eV": 0.36, "jump_Å": 2.0, "through": "4 Mo", "top_eV": 0.39}, {"from": "5 Mo", "site_eV": 0.31, "jump_Å": 1.5, "through": "3 Mo", "top_eV": 0.57}, {"from": "4 Mo", "site_eV": 0.3, "jump_Å": 1.4, "through": "3 Mo", "top_eV": 0.68}, {"from": "4 Mo", "site_eV": 0.54, "jump_Å": 0.7, "through": "3 Mo", "top_eV": 0.66}, {"from": "4 Mo", "site_eV": 0.69, "jump_Å": 1.1, "through": "3 Mo", "top_eV": 0.7}, {"from": "4 Mo", "site_eV": 0.62, "jump_Å": 1.0, "saddle": "none on the potential"}, {"from": "4 Mo", "site_eV": 0.36, "jump_Å": 2.0, "through": "3 Mo", "top_eV": 0.74}, {"from": "6 Mo", "site_eV": 0.36, "jump_Å": 0.7, "through": "3 Mo", "top_eV": 0.44}, {"from": "3 Mo", "site_eV": 0.49, "jump_Å": 1.5, "through": "3 Mo", "top_eV": 0.55}, {"from": "5 Mo", "site_eV": 0.11, "jump_Å": 1.4, "through": "4 Mo", "top_eV": 0.33}, {"from": "4 Mo", "site_eV": 0.2, "jump_Å": 2.4, "through": "2 Mo", "rough_path's_top_eV": 0.43}, {"from": "4 Mo", "site_eV": 0.29, "jump_Å": 1.0, "through": "3 Mo", "top_eV": 0.34}, {"from": "4 Mo", "site_eV": 0.22, "jump_Å": 1.0, "through": "4 Mo", "top_eV": 0.22}, {"from": "3 Mo", "site_eV": 0.16, "jump_Å": 1.4, "through": "3 Mo", "top_eV": 0.43}]}}}}, "run_times": ["r²SCAN relaxation of the glass alone, in VASP, 3 runs (108 atoms): 437 to 522 s each on 16 vCPUs (AMD EPYC, Intel Xeon).", "a map of the guest's sites and hops on the learned potential PET-MAD-S 1.6, 3 runs (109 atoms): 2,077 to 3,059 s each on 32 vCPUs (AMD EPYC, Intel Xeon).", "r²SCAN single points, relaxations and vibrations at the guest's sites, in VASP, 3 runs (109 atoms): 1,301 to 1,689 s each on 32 vCPUs (AMD EPYC, Intel Xeon).", "final r²SCAN single point without spin, in VASP, 9 runs (108 to 109 atoms): 866 to 2,133 s each on 32 vCPUs (AMD EPYC, Intel Xeon).", "final r²SCAN single point with spin, in VASP, 3 runs (108 atoms): 2,179 to 2,571 s each on 32 vCPUs (Intel Xeon).", "r²SCAN single points with and without spin, in VASP, 6 runs (109 atoms): 411 to 865 s each on 16 vCPUs (AMD EPYC, Intel Xeon).", "final PBEsol single point without spin, in VASP, 9 runs (108 to 109 atoms): 369 to 591 s each on 32 vCPUs (AMD EPYC, Intel Xeon).", "final RPBE single point without spin, in VASP, 9 runs (108 to 109 atoms): 336 to 735 s each on 32 vCPUs (AMD EPYC, Intel Xeon).", "r²SCAN relaxation of the glass with its guest taken out, in VASP, 6 runs (108 atoms): 354 to 1,162 s each on 16 vCPUs (AMD EPYC, Intel Xeon).", "r²SCAN single points, saddles and vibrations along the guest's chains of hops, in VASP, 3 runs (109 atoms): 2,870 to 3,560 s each on 32 vCPUs (AMD EPYC).", "r²SCAN single points of the guest's gas or crystal, in VASP (2 atoms): 302 s on 16 vCPUs (AMD EPYC).", "PBEsol single points of the guest's gas or crystal, in VASP (2 atoms): 202 s on 16 vCPUs (AMD EPYC).", "RPBE single points of the guest's gas or crystal, in VASP (2 atoms): 217 s on 16 vCPUs (AMD EPYC)."]}